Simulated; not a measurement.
{"formula": "BiMnPaO6", "space_group": "P312", "property": "relaxed structure and formation energy", "method": {"name": "r²SCAN+U (U = 1.7 eV on Mn)", "program": "dft", "known_error": "On oxides and halides with a U in our tests, it missed measured formation enthalpies by 0.03 eV per atom and volumes by 1% on average."}, "notes": ["A learned potential took the relaxation's first steps, and DFT finished it. No distortion of lower symmetry was looked for, except any that an order of spins or orbitals brings, so the crystal may be unstable against one.", "The values with spin–orbit coupling rest on a further run, with no atom moved and the spins started along c. All the others leave it out. With Pa to Cm we haven't tested the coupling's effect on the formation energy against measurement, and it can differ much between functionals and between programs.", "The hull is built from a list of measured and predicted phases of these elements, in the same method. Most of those were relaxed by a learned potential and then loosely by DFT, which in a few left the potential's cell as it was.", "The energies of the metals with a U, and of O₂, F₂ and Cl₂, each have a shift that is fitted to measured formation enthalpies.", "Through its 6 O, Bi shares edges with 3 Mn, and corners with 6 Pa. Through its 6 O, Mn shares edges with 3 Bi, and corners with 6 Pa. Through its 6 O, Pa shares corners with 6 Bi and 6 Mn.", "Our list of phases has no other structure of this formula, so none was compared.", "Few compounds of Pa have been made, so a missing competing phase is likelier than usual.", "Protactinium has no stable isotope, so this crystal is radioactive.", "Its gap is called direct or indirect in the zone of the magnetic cell, which is twice as large as the crystal's primitive cell and folds its bands.", "In our tests on oxides, the gap in r²SCAN with a U missed measured ones by 0.5 eV on average, and was about as often too wide as too narrow.", "r²SCAN+U can choose the wrong magnetic order, or give one to a crystal that really has none."], "values": {"formation_energy_eV_per_atom": -2.379, "energy_above_hull_meV_per_atom": 195, "band_gap_eV": 0.89, "gap_is_direct": false, "least_direct_gap_eV": 0.96, "density_g_per_cm3": 8.22, "volume_Å3_per_atom": 13.27, "magnetic_order": "antiferromagnetic", "kind_of_order_is_decided_in_this_method": true, "net_moment_μB_per_formula_unit": 0.0, "formation_energy_with_spin_orbit_eV_per_atom": -2.335, "band_gap_with_spin_orbit_eV": 0.84, "dimensions_of_bonding": 3, "is_polar": false, "nearest_neighbours_Å": {"Mn–O": 1.94, "Pa–O": 2.2, "Bi–O": 2.32}, "neighbours": {"Bi": "6 O at 2.32 Å [BiO₆ octahedron, angles 77 to 99°]", "Mn": "6 O at 1.94 Å [MnO₆ octahedron, angles 84 to 96°]", "Pa": "6 O at 2.20 Å [PaO₆ octahedron, angles 81 to 100°]", "O": "1 Mn at 1.94 Å, 1 Pa at 2.20 Å and 1 Bi at 2.32 Å"}, "shortest_distances_of_other_pairs_Å": {"Bi–Mn": 3.11, "Bi–Pa": 3.91, "Mn–Pa": 3.91}, "lowest_mixture_of_other_formulas": [{"formula": "BiPaO4", "space_group": "R-3m", "share_of_atoms": 0.667, "formation_energy_eV_per_atom": -2.943, "structure_is_from": "our own calculations"}, {"formula": "MnO2", "space_group": "P4_2/mnm", "share_of_atoms": 0.333, "formation_energy_eV_per_atom": -1.836, "structure_is_from": "the Materials Project"}], "energy_above_that_mixture_meV_per_atom": 195}, "structure": {"cell": {"a": 5.382, "c": 4.759}, "sites": [["Bi", "1a", 0, 0, 0], ["Mn", "1c", "1/3", "2/3", 0], ["Pa", "1f", "2/3", "1/3", 0.5], ["O", "6l", 0.0258, 0.3891, 0.2346]], "relaxed_in": "r²SCAN+U (U = 1.7 eV on Mn)", "before_relaxation": {"source": "a calculated one from the Alexandria database", "space_group": "P312", "cell": {"a": 5.437, "c": 4.81}, "sites": [["Bi", "1a", 0, 0, 0], ["Mn", "1c", "1/3", "2/3", 0], ["Pa", "1f", "2/3", "1/3", 0.5], ["O", "6l", 0.0223, 0.3862, 0.2368]]}}, "notes_on_the_results": {"notes": ["The formation energy is relative to rhombohedral Bi, Mn's fitted energy, tetragonal Pa and O₂'s fitted energy.", "Occupations of the d shells' natural orbitals, out of 1 for each spin, with U = 1.7 eV on Mn: Mn, majority 0.99 × 3, 0.48 × 2 and minority 0.31 × 2, 0.14 × 2, 0.13.", "Spin–orbit coupling changes the gap by at most a third, and on average narrows the direct gaps by under a third of the least one, so the bands are taken not to be inverted by it."]}, "run_times": {"relaxation_and_ground_state": ["The learned potential PET-OMat, first guess at the structure, which DFT may not use (9 atoms): 7 s on 4 vCPUs (AMD EPYC).", "r²SCAN+U single point, 14 runs: from 14 s (9 atoms, 150 k-points, light settings) to 92 s (9 atoms, 392 k-points, spin-polarised) on 4 vCPUs (Intel Xeon), summing to 11 min.", "r²SCAN+U single point, 4 runs (spin-polarised): from 22 s (18 atoms, 96 k-points, light settings) to 46 s (18 atoms, 192 k-points) on 16 vCPUs (Intel Xeon), summing to 2.3 min.", "r²SCAN+U search for the lowest filling of the orbitals (9 atoms, 3×3×3 k-mesh, spin-polarised, light settings): 13 s on 4 vCPUs (Intel Xeon).", "r²SCAN+U relaxation (9 atoms, 150 k-points, spin-polarised, 5 steps): 47 s on 16 vCPUs (Intel Xeon).", "r²SCAN+U single point with band energies, 4 runs (18 atoms, spin-polarised): from 27 s (45 k-points, bands at 13 k-points) to 2.0 min (192 k-points, bands at 174 k-points) on 16 vCPUs (Intel Xeon), summing to 4.4 min.", "r²SCAN+U+SOC single point with band energies, 2 runs (18 atoms, 45 k-points): 2.3 min (bands at 13 k-points) and 11 min (with a search for the band edges over many further k-points) on 16 vCPUs (Intel Xeon).", "Together these used 6.3 vCPU-hours."]}}